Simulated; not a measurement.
{"formula": "TaNiGa", "space_group": "F-43m", "property": "elastic stiffness", "method": {"name": "r²SCAN, from the stresses under strains of about 1% with the atoms relaxed, at 0 K", "program": "dft", "known_error": "In our tests of r²SCAN on semiconductors and insulators without moments, the bulk modulus was typically 6% from the measured one (167 crystals), and the shear modulus 4%, mostly too high (57)."}, "notes": ["The constants are the independent ones, in Voigt's notation.", "The first three moduli are a polycrystal's, as Hill's means of Reuss's and Voigt's bounds, and they give the sound speeds and the Debye temperature. The hydrostatic bulk modulus is a single crystal's, in the limit of zero pressure. The minimum conductivity is Cahill's estimate of what vibrations alone would carry in the same solid fully disordered, at high temperature, and isn't the crystal's.", "An elastically stable crystal can still have unstable vibrations.", "The values leave out spin–orbit coupling.", "The remaining notes are on the crystal's structure and ground state.", "In an intermetallic compound, boride, carbide or silicide of a transition metal, the gap in r²SCAN can be too wide as well as too narrow.", "With spin–orbit coupling a gap in r²SCAN is usually too narrow, so it needn't be nearer the real one than the gap without."], "values": {"bulk_modulus_GPa": 183, "shear_modulus_GPa": 102, "young_modulus_GPa": 257, "poisson_ratio": 0.27, "elastically_stable": true, "elastic_constants_GPa": {"C11": 306, "C12": 121, "C44": 108}, "density_g_per_cm3": 11.1, "hydrostatic_bulk_modulus_GPa": 183, "bulk_modulus_bounds_GPa": [183, 183], "shear_modulus_bounds_GPa": [101, 102], "universal_anisotropy_index": 0.03, "bulk_over_shear_modulus": 1.8, "young_moduli_along_x_y_z_GPa": [237, 237, 237], "linear_compressibilities_along_x_y_z_per_TPa": [1.82, 1.82, 1.82], "longitudinal_sound_speed_km_per_s": 5.36, "transverse_sound_speed_km_per_s": 3.03, "mean_sound_speed_km_per_s": 3.37, "debye_temperature_K": 403, "minimum_lattice_thermal_conductivity_W_per_m_K": 1.0}, "structure": {"cell": {"a": 5.699}, "sites": [["Ta", "4a", 0, 0, 0], ["Ni", "4c", 0.25, 0.25, 0.25], ["Ga", "4b", 0.5, 0.5, 0.5]], "relaxed_in": "r²SCAN", "starting_structure": "a calculated one from the Alexandria database"}, "ground_state": {"method": "r²SCAN", "program": "dft", "energy_above_hull_meV_per_atom": 0, "magnetic_order": "none"}, "run_times": {"this_property": ["r²SCAN relaxation in a fixed cell for the elastic constants, 2 runs (3 atoms, 10×10×10 k-mesh, 3 steps): 19 s each on 4 vCPUs (AMD EPYC)."]}}